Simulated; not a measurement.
{"formula": "Ba2PtO3", "space_group": "Immm", "property": "surface energy and band edges", "of": {"face": "(0 0 1)", "termination": "O, with Ba at 0.14 Å beneath it as cut"}, "method": {"name": "r²SCAN on a slab, with HSE06 for the band edges that are marked so", "program": "dft", "known_error": "In our tests on ten faces, ionisation energies were on average 0.4 eV off in HSE06 and 0.8 in r²SCAN, and up to 1.1 and 1.7 too low (MgO), and seven faces' affinities 0.3 and 0.4 eV off on average, and up to 0.9 and 1.2; the surface energy is untested."}, "notes": ["The cut breaks 12.6 Ba–O (2.65 Å) bonds per nm², for the two new faces together.", "The slab is bare and stoichiometric. A learned potential (PET-OMat) chose its cut and starting positions, from which r²SCAN relaxed it, with its middle held. A reconstruction may have been missed.", "The values leave out spin–orbit coupling."], "caution": "Some of these results are doubtful; see the notes after them.", "structure": {"cell": {"a": 3.903, "b": 4.079, "c": 13.294}, "sites": [["Ba", "4i", 0, 0, 0.3548], ["Pt", "2a", 0, 0, 0], ["O", "2d", 0.5, 0, 0.5], ["O", "4i", 0, 0, 0.1554]], "relaxed_in": "r²SCAN", "starting_structure": "a calculated one, made by putting other elements into a structure from the Materials Project or the Crystallography Open Database and relaxing it with the learned potential PET-OMat", "slab": {"atoms": 18, "thickness_A": 19.9, "surface_cell": {"a": 3.9, "b": 4.08, "gamma": 90.0}}}, "values": {"surface_energy_J_per_m2": 0.51, "ionisation_energy_eV": 1.8, "electron_affinity_eV": 1.43, "ionisation_energy_hse06_eV": 2.6, "electron_affinity_hse06_eV": 0.92, "gap_at_face_eV": 0.38, "tensile_surface_stress_averaged_over_directions_N_per_m": 2.2, "outer_atoms_move_out_from_slab_middle_A": {"O": -0.03}}, "ground_state": {"method": "r²SCAN", "program": "dft", "energy_above_hull_meV_per_atom": 0, "magnetic_order": "none"}, "notes_on_the_results": {"notes": ["Relaxed in a learned potential, the crystal itself gains a little by distorting, which may have lowered this surface energy by up to 0.03 J/m².", "The remaining notes are on the crystal's structure and ground state.", "In r²SCAN, a gap as narrow as this crystal's is often half the real one, or less."]}, "run_times": {"this_property": ["The learned potential PET-OMat, first guess at the structure, which DFT may not use (6 atoms): 12 s on 4 vCPUs (AMD EPYC).", "The learned potential PET-OMat, screening and relaxations of candidate slabs, 3 runs (at most 128 atoms): from 30 s (1 face) to 2.7 min (12 faces) on 16 vCPUs (AMD EPYC), summing to 4.1 min.", "r²SCAN relaxation in a fixed cell (12 atoms, 36 k-points, cell with vacuum, 5 steps): 22 s on 4 vCPUs (AMD EPYC).", "r²SCAN relaxation in a fixed cell, 9 runs (cell with vacuum): from 14 s (18 atoms, 36 k-points, 5 steps) to 2.2 min (84 atoms, 21 k-points, 9 steps) on 16 vCPUs (AMD EPYC), summing to 9.6 min.", "r²SCAN single point, 7 runs: from 11 s (12 atoms, 20 k-points, cell with vacuum) to 28 s (24 atoms, 16 k-points, cell with vacuum) on 4 vCPUs (AMD EPYC), summing to 2.0 min.", "r²SCAN single point, 12 runs: from 13 s (6 atoms, 2,300 k-points) to 3.0 min (84 atoms, 50 k-points, cell with vacuum) on 16 vCPUs (AMD EPYC), summing to 11 min.", "r²SCAN single point with band energies, 2 runs (cell with vacuum): 16 s (18 atoms, 56 k-points, bands at 39 k-points) and 48 s (36 atoms, 28 k-points, bands at 32 k-points) on 16 vCPUs (AMD EPYC).", "r²SCAN single point with band energies, 2 runs (6 atoms, bands at 1 k-point): 7 s (147 k-points) and 8 s (243 k-points) on 4 vCPUs (AMD EPYC).", "HSE06 single point with band energies (6 atoms, 147 k-points, bands at 5 k-points): 10 s on 16 vCPUs (AMD EPYC).", "HSE06 single point, 4 runs (cell with vacuum): from 16 s (12 atoms, 20 k-points) to 6.3 min (60 atoms, 8 k-points) on 16 vCPUs (AMD EPYC), summing to 9.5 min.", "Together these used 9.6 vCPU-hours.", "These runs were for 4 cuts of its faces together."]}}